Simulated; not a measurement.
{"formula": "LaIr4Ga6", "space_group": "P-6m2", "property": "relaxed structure and formation energy", "method": {"name": "r²SCAN", "program": "our DFT code", "known_error": "On alloys and other crystals with few anions or none in our tests, it missed measured formation enthalpies by 0.05 eV per atom and volumes by 1.5% on average. Its competing phases and elements may have used any of our builds. Put on one zero, their energies agreed within 0.13 meV per atom in nine of ten, but about one magnetic run in fifty ended in another state."}, "notes": ["A learned potential took the relaxation's first steps, and DFT finished it. No distortion of lower symmetry was looked for, except any that an order of spins or orbitals brings, so the crystal may be unstable against one.", "The values with spin–orbit coupling rest on a further run, with no atom moved. All the others leave it out. In our tests on six compounds, our DFT code and VASP differed by 0.01 eV per atom on average in the coupling's effect on the formation energy.", "The hull is built from a list of measured and predicted phases of these elements, in the same method. Most of those were relaxed by a learned potential and then loosely by DFT, which in a few left the potential's cell as it was.", "In our tests the cohesive energies of 22 transition metals missed by 0.4 eV per atom on average, and a compound carries its elements' errors in proportion.", "The states at the Fermi level are averaged over about 0.1 eV.", "A label such as Ir1 counts that element's sites, in the structure's order.", "The formation energy is relative to double hcp La, fcc Ir and α-Ga.", "Our list of phases has no other structure of this formula, so none was compared."], "values": {"formation_energy_eV_per_atom": -0.624, "energy_above_hull_meV_per_atom": 34, "cohesive_energy_eV_per_atom": 5.12, "band_gap_eV": 0.0, "states_at_fermi_level_per_eV_per_atom": 0.39, "unenhanced_sommerfeld_coefficient_mJ_per_K2_per_mol_of_atoms": 0.92, "density_g_per_cm3": 11.92, "volume_Å3_per_atom": 16.79, "magnetic_order": "none", "formation_energy_with_spin_orbit_eV_per_atom": -0.611, "band_gap_with_spin_orbit_eV": 0.0, "states_at_fermi_level_with_spin_orbit_per_eV_per_atom": 0.41, "dimensions_of_bonding": 3, "is_polar": false, "nearest_neighbours_Å": {"Ir–Ga": 2.54, "La–Ga": 3.19}, "neighbours": {"La": "6 Ga at 3.19 Å, 6 Ir at 3.27 Å and 2 La at 3.95 Å [6 more Ga at 3.70 Å]", "Ir1": "9 Ga (3 at 2.54 and 6 at 2.64 Å) [tricapped trigonal prism]", "Ir2": "6 Ga (2 at 2.55 and 4 at 2.59 Å), 2 Ir at 2.84 Å and 2 La at 3.27 Å", "Ga1": "5 Ir (1 at 2.54 and 4 at 2.59 Å) and 6 Ga (2 at 2.95 and 4 at 2.99 Å)", "Ga2": "4 Ir (2 at 2.55 and 2 at 2.64 Å), 6 Ga (4 at 2.99 and 2 at 3.02 Å) and 2 La at 3.19 Å"}, "lowest_mixture_of_other_formulas": [{"formula": "Ir3Ga5", "space_group": "P-4n2", "share_of_atoms": 0.545, "formation_energy_eV_per_atom": -0.517, "structure_is_from": "the Materials Project"}, {"formula": "La2Ir3Ga5", "space_group": "Ibam", "share_of_atoms": 0.227, "formation_energy_eV_per_atom": -0.831, "structure_is_from": "Alexandria"}, {"formula": "LaIr2Ga2", "space_group": "P4/nmm", "share_of_atoms": 0.227, "formation_energy_eV_per_atom": -0.823, "structure_is_from": "OQMD"}], "energy_above_that_mixture_meV_per_atom": 34}, "structure": {"cell": {"a": 7.346, "c": 3.953}, "sites": [["La", "1a", 0, 0, 0], ["Ir", "1c", "1/3", "2/3", 0], ["Ir", "3k", 0.7953, 0.2047, 0.5], ["Ga", "3j", 0.5327, 0.4673, 0], ["Ga", "3k", 0.1964, 0.8036, 0.5]], "relaxed_in": "r²SCAN", "before_relaxation": {"source": "a calculated one from the Alexandria database", "space_group": "P-6m2", "cell": {"a": 7.439, "c": 3.956}, "sites": [["La", "1a", 0, 0, 0], ["Ir", "1c", "1/3", "2/3", 0], ["Ir", "3k", 0.7955, 0.2045, 0.5], ["Ga", "3j", 0.5318, 0.4682, 0], ["Ga", "3k", 0.1956, 0.8044, 0.5]]}}, "notes_on_the_results": {"notes": ["The relaxed crystal is itself among the listed phases, one from Alexandria.", "No lower state came from starting with parallel spins."]}, "run_times": {"relaxation_and_ground_state": ["The learned potential PET-MAD, first guess at the structure, which DFT may not use (11 atoms): 16 s on 4 vCPUs (AMD EPYC).", "Our DFT code, r²SCAN single point, 5 runs (11 atoms): from 11 s (225 k-points, light settings) to 23 s (225 k-points, spin-polarised, light settings) on 4 vCPUs (AMD EPYC), summing to 94 s.", "Our DFT code, r²SCAN relaxation (11 atoms, 250 k-points, 6 steps): 12 s on 16 vCPUs (AMD EPYC).", "Our DFT code, r²SCAN single point with band energies (11 atoms, 270 k-points, bands at 128 k-points): 14 s on 16 vCPUs (AMD EPYC).", "Our DFT code, r²SCAN single point with density of states (11 atoms, 128 k-points, 1,024-point k-mesh for the density of states): 27 s on 4 vCPUs (AMD EPYC).", "Our DFT code, r²SCAN+SOC single point with density of states (11 atoms, 128 k-points, 1,024-point k-mesh for the density of states): 36 s on 16 vCPUs (AMD EPYC).", "Together these used 26 vCPU-minutes."]}}